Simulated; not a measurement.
{"formula": "Cu2HgSiSe4", "space_group": "Pmn2_1", "property": "band gap under pressure", "method": {"name": "r²SCAN, from cells of slightly less and more volume with the shape and atoms relaxed, at 0 K", "program": "dft", "known_error": "In our tests of r²SCAN on nine mostly stiff crystals without moments, the gap's dE/d ln V was on average 1.0 eV from the measured one and its dE/dP 7 meV per GPa, though a soft crystal's error per GPa can be many times that."}, "notes": ["The remaining notes are on the crystal's structure and ground state.", "The ground state's two gaps alone don't show whether spin–orbit coupling has inverted the bands.", "r²SCAN puts Cu's and Ag's filled d levels too high, so such a compound's gap is typically 0.6 to 1.1 eV too narrow, and can close."], "caution": "Some of these results are doubtful; see the notes after them.", "values": {"gap_slope_with_pressure_meV_per_GPa": 46.3, "gap_slope_with_log_volume_eV": -3.03, "least_direct_gap_slope_with_log_volume_eV": -3.03, "hydrostatic_bulk_modulus_GPa": 65.4}, "structure": {"cell": {"a": 8.034, "b": 6.809, "c": 6.589}, "sites": [["Cu", "4b", 0.2519, 0.1736, 0], ["Hg", "2a", 0, 0.6493, 0.0021], ["Si", "2a", 0, 0.3213, 0.4941], ["Se", "2a", 0, 0.2885, 0.8426], ["Se", "2a", 0, 0.6492, 0.4067], ["Se", "4b", 0.2267, 0.1575, 0.3642]], "relaxed_in": "r²SCAN", "starting_structure": "a calculated one from the Materials Project"}, "ground_state": {"method": "r²SCAN", "program": "dft", "energy_above_hull_meV_per_atom": 0, "band_gap_eV": 0.3, "band_gap_with_spin_orbit_eV": 0.28, "magnetic_order": "none"}, "notes_on_the_results": {"notes": ["With 1% less and more volume (steps of 0.01 in ln V), and the shape and atoms relaxed, the pressure changes by +0.67 and −0.64 GPa, which is a bulk modulus of 65.4 GPa. Each 1% of volume changes a by 0.34%, b by 0.37% and c by 0.29%.", "The r²SCAN gap changes by +31 meV when squeezed and by −30 meV when stretched, so dE/d ln V is −3.03 eV and dE/dP is 46.3 meV per GPa.", "The gap stays direct, so the least direct gap has nearly the same slope.", "Spin–orbit coupling may invert the bands, and these values, which leave it out, could then be far off."]}, "run_times": {"this_property": ["r²SCAN relaxation in a fixed cell, 6 runs (16 atoms, 120 k-points): from 39 s (1 step) to 3.3 min (6 steps) on 16 vCPUs, summing to 11 min.", "r²SCAN single point with band energies, 3 runs (16 atoms, 72 k-points, bands at 46 k-points): 40 to 73 s each on 16 vCPUs, summing to 2.6 min.", "Together these used 3.7 vCPU-hours."]}}